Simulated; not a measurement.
{"formula": "Sr6AlIr2O12", "space_group": "C2/m", "property": "Mössbauer parameters", "of": {"nucleus": "193Ir"}, "method": {"name": "r²SCAN", "program": "dft", "known_error": "These runs use the DFT code's usual PAW data, as the ground state did."}, "notes": ["The hyperfine field rests on the calculated magnetic order, leaves out its orbital and dipolar parts, which can be as large, and isn't given as a value. It has hardly been tested at this nucleus, and may be several times off.", "Spin–orbit coupling is left out, which can move the gradients at and beside Ir. In our tests it moved some heavy elements' by next to nothing, and Bi's in Bi₂Se₃ by over half.", "The gradients are those of the magnetic state, whose order, uneven filling of the orbitals or slight distortion can give a site a gradient or an asymmetry that the structure's symmetry forbids.", "The gradient at Ir depends on how its open d shell is filled, which spin–orbit coupling, left out here, can change. In our tests on four salts of Fe with nearly degenerate d orbitals, the splittings were mostly 1.6 to 3 times too large.", "Where the asymmetry is near 1, the signs and Vzz's axis say little.", "The remaining notes are on the crystal's structure and ground state.", "Without a U, r²SCAN can turn an insulating oxide or halide with moments into a metal.", "The magnetic orders were compared without spin–orbit coupling, which is strong on Ir, and can change which is lowest.", "r²SCAN can give a metal moments that are too large, or that the real one lacks, and can choose the wrong order."], "caution": "The crystal's structure or ground state is in some doubt; see the notes after the results.", "structure": {"cell": {"a": 16.41, "b": 5.459, "c": 6.862, "beta": 113.42}, "sites": [["Sr", "4i", 0.1132, 0, 0.7031], ["Sr", "4i", 0.2107, 0, 0.2906], ["Sr", "4i", 0.4521, 0, 0.7124], ["Al", "2a", 0, 0, 0], ["Ir", "4i", 0.3342, 0, 1.0003], ["O", "4e", 0.25, 0.25, 0], ["O", "4i", 0.0512, 0, 0.309], ["O", "4i", 0.2813, 0, 0.6766], ["O", "4i", 0.3892, 0, 0.3226], ["O", "8j", 0.082, 0.2469, -0.0001]], "relaxed_in": "r²SCAN", "starting_structure": "a guess, made by putting other elements into another crystal's structure, and relaxing or resizing it with learned potentials"}, "values": {"sites": {"Ir": {"isomer_shift_mm_per_s": -0.62, "quadrupole_splitting_mm_per_s": -0.28, "Vzz_1e21_V_per_m2": -1.59, "asymmetry": 0.88, "Vzz_axis": "towards a neighbouring O", "contact_hyperfine_field_T": null}}}, "ground_state": {"method": "r²SCAN", "program": "dft", "energy_above_hull_meV_per_atom": 0, "magnetic_order": "ferromagnetic", "kind_of_order_is_decided_in_this_method": false}, "notes_on_the_results": {"notes": ["The parameters are for atoms at rest. Velocities are for the γ ray of 73 keV. The splitting has the sign of eQVzz, for the ground level's tabulated quadrupole moment Q of +751 mb (Stone, IAEA, INDC(NDS)-0833, 2021).", "At Ir, a coarser mesh of k-points changes the quadrupole splitting by 0.02 mm/s.", "At Ir the calculation gives a contact hyperfine field of −46.4 T, counted as positive along the crystal's net spin moment.", "By Löwdin's projections in the DFT code, Ir's d orbitals hold 6.91 electrons, and dxy + dx²−y² − (dxz + dyz)/2 − dz² is −0.09, with z along the axis of Vzz. These counts move charge from anions to cations, so they compare only between sites with like neighbours, and to about 0.03 electron. A positive imbalance makes Vzz more positive, but uneven p orbitals, which aren't counted, often outweigh it.", "The isomer shift is against Ir metal, from the density at the nucleus by a straight line that is fitted to the measured shifts of 7 sites. So few sites make the known error itself unsure, and five of them are complex ions, which we calculated in salts of our own choice.", "The remaining notes are on the crystal's structure and ground state.", "The magnetic order is undecided, since the lowest states are too close to rank with confidence.", "We don't give the band gap with spin–orbit coupling, which is in doubt."]}, "run_times": {"this_property": ["r²SCAN single point with electric field gradients (21 atoms, 768 k-points, spin-polarised): 85 s on 16 vCPUs (Intel Xeon).", "r²SCAN single point with electric field gradients on a coarser k-mesh as a check (21 atoms, 320 k-points, spin-polarised): 51 s on 16 vCPUs (Intel Xeon).", "r²SCAN single point (21 atoms, 360 k-points, spin-polarised): 53 s on 16 vCPUs (AMD EPYC).", "Together these used 50 vCPU-minutes."]}}